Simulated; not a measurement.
{"formula": "C11H11ClN2O2S", "space_group": "P-1", "property": "refractive index and optical absorption", "method": {"name": "r²SCAN+rVV10 by independent particles, moved to HSE06's gap, without excitons, local fields, phonons or spin–orbit coupling", "program": "dft", "known_error": "In our tests on three crystals of molecules or rare-gas atoms the refractive index was 6 to 9% too high, partly because their relaxed cells are denser than the measured ones."}, "notes": ["Local fields, which are strong in a molecule or a molecular ion, would lower the index most along its bonds, and can halve the birefringence, though they hardly changed a carbonate's.", "The onsets rest on HSE06's gap, which is too narrow in such crystals, and leave out excitons, which lower a real edge and so take back much of that error, or reverse it. In our two tests, that gap lay 0.3 and 0.4 eV above the measured edge of absorption.", "Coordinates of k are in the reciprocal axes of the conventional cell.", "The remaining notes are on the crystal's structure and ground state.", "In a crystal of molecules, the gap in r²SCAN+rVV10 was typically 35 to 45% narrower than by G₀W₀ in our tests."], "structure": {"cell": {"a": 7.053, "b": 8.519, "c": 10.881, "alpha": 105.69, "beta": 111.46, "gamma": 96.72}, "sites": [["C", "2i", 0.0244, 0.2226, 0.2431], ["C", "2i", 0.0428, 0.0715, 0.7854], ["C", "2i", 0.0617, 0.0627, 0.1969], ["C", "2i", 0.0485, 0.4944, 0.2241], ["C", "2i", 0.1068, 0.755, 0.6886], ["C", "2i", 0.1778, 0.052, 0.7168], ["C", "2i", 0.2029, 0.8907, 0.6664], ["C", "2i", 0.2561, 0.8989, 0.102], ["C", "2i", 0.2822, 0.2028, 0.7045], ["C", "2i", 0.2961, 0.2179, 0.5865], ["C", "2i", 0.4473, 0.4739, 0.7925], ["H", "2i", 0.0218, 0.1963, 0.8239], ["H", "2i", 0.1192, 0.5369, 0.8427], ["H", "2i", 0.0792, 0.5657, 0.3322], ["H", "2i", 0.1349, 0.6328, 0.6507], ["H", "2i", 0.1362, 0.5695, 0.1869], ["H", "2i", 0.1193, 0.798, 0.0255], ["H", "2i", 0.2383, 0.1239, 0.4839], ["H", "2i", 0.3307, 0.8683, 0.1972], ["H", "2i", 0.368, 0.917, 0.0569], ["H", "2i", 0.3721, 0.2889, 0.1355], ["H", "2i", 0.425, 0.3553, 0.0109], ["O", "2i", 0.1241, 0.3454, 0.2153], ["O", "2i", 0.1976, 0.0544, 0.1353], ["N", "2i", 0.3675, 0.3477, 0.8208], ["N", "2i", 0.4641, 0.3687, 0.1147], ["S", "2i", 0.4169, 0.4215, 0.6181], ["Cl", "2i", 0.3567, 0.8487, 0.5731]], "relaxed_in": "r²SCAN+rVV10", "starting_structure": "a measured one from the Crystallography Open Database"}, "values": {"refractive_index_at_long_wavelengths": 1.82, "electronic_permittivity": 3.31, "refractive_index_at_589_nm": 1.88, "refractive_index_at_589_nm_by_polarisation": {"at 46° from a": 1.61, "at 47° from b": 1.93, "at 42° from c": 2.07}, "birefringence_at_long_wavelengths": 0.391, "birefringence_at_589_nm": 0.457, "abbe_number": 18, "onset_of_direct_absorption_at_1_per_μm_eV": 3.95, "onset_above_band_gap_eV": 0.04, "onset_of_direct_absorption_at_10_per_μm_eV": 4.0, "direct_absorption_at_589_nm_per_μm": 0, "efficiency_of_an_ideal_solar_cell_0.5_μm_thick_by_direct_absorption_percent": 0.0}, "ground_state": {"method": "r²SCAN+rVV10", "program": "dft", "energy_above_hull_meV_per_atom": 290, "magnetic_order": "none"}, "notes_on_the_results": {"notes": ["Every transition is moved up by 0.75 eV, which makes the least direct gap 3.95 eV, as in HSE06. The band gap in HSE06 is 3.91 eV, and without phonons nothing is absorbed between the two.", "The transition across r²SCAN+rVV10's least direct gap, at a point near k = (0.22, −0.16, 0.4), is weak: its Kane energy 2|p|²/m is 0.14 eV, as a mean over polarisations. The first transition at that point whose mean Kane energy is 1 eV or more lies 0.93 eV higher. But absorption is strong just above that gap, so the transition across the least direct gap doesn't describe the edge.", "Some polarisation reaches 1 per μm at 3.95 eV, and at 4.37 eV all of them do, a spread of 0.42 eV. The first polarisation lies at 29° from c and the last at 38° from a, 88° apart.", "Up to 11 eV, the mean ε₂, smoothed by 0.1 eV, has peaks of 3.2 at 4.1 eV, 3.8 at 5.0 eV, 2.8 at 5.5 eV and 2.0 at 7.2 eV.", "The remaining notes are on the crystal's structure and ground state.", "Its volume ends 7% smaller than in the measured structure from which it began. The calculation leaves out thermal and zero-point expansion."]}, "run_times": {"this_property": ["HSE06 single point with band energies (56 atoms, 12 k-points, bands at 8 k-points): 45 s on 16 vCPUs (Intel Xeon).", "r²SCAN+rVV10 single point with independent-particle optics (56 atoms, 36 k-points, 227 bands, k·p interpolation between the k-points): 89 s on 16 vCPUs (Intel Xeon).", "r²SCAN+rVV10 single point with independent-particle optics (56 atoms, 36 k-points, 1 k-point for the optics, 79 empty bands): 34 s on 16 vCPUs (Intel Xeon).", "Together these used 45 vCPU-minutes."]}}